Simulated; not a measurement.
{"formula": "Ag2CdSiTeSe3", "space_group": "Cm", "property": "Pockels effect", "method": {"name": "r²SCAN perturbation theory for χ⁽²⁾, the Raman tensors and the Born charges, and r²SCAN+rVV10 finite displacements for the vibrations at Γ, in a clamped cell at 0 K and at low optical frequency", "program": "The DFT code, with our own scripts for combining those by Veithen, Gonze and Ghosez's formula", "known_error": "In our tests on three crystals whose gaps in r²SCAN are under 1.5 eV, CdSe's r was 0.9 times the measured one, GaAs's 1.4 times, and CuCl's had the wrong sign."}, "notes": ["r is in Voigt's notation, with x along a, y along b and z normal to both. Symmetry gives the entries that aren't listed, and all change sign in the inverted crystal.", "Each largest value is over all polarisations of the light and directions of the field. The field's sense, which isn't given, is the one that makes r positive, and its parts' signs follow that.", "A field E changes the refractive index n by −n³rE/2.", "The electrons' and the ions' parts are given for the six largest entries only.", "The values leave out spin–orbit coupling.", "The remaining notes are on the crystal's structure and ground state.", "r²SCAN+rVV10 puts Cu's and Ag's filled d levels too high, so such a compound's gap is typically 0.6 to 1.1 eV too narrow, and can close."], "structure": {"cell": {"a": 8.453, "b": 8.272, "c": 7.328, "beta": 124.04}, "sites": [["Ag", "4b", 0, 0.2284, 0], ["Cd", "2a", 0.4725, 0, 0.4823], ["Si", "2a", 0.965, 0, 0.4795], ["Te", "2a", 0.3234, 0, 0.7419], ["Se", "2a", 0.8543, 0, 0.7006], ["Se", "4b", 0.3675, 0.2787, 0.2518]], "relaxed_in": "r²SCAN+rVV10", "starting_structure": "a calculated one from the Open Quantum Materials Database"}, "values": {"largest_r_pm_per_V": 7.23, "largest_n3r_pm_per_V": 164, "largest_n3r_over_the_permittivity_along_the_field_pm_per_V": 15.3, "of_the_largest_r": {"light_polarised": "at θ = 55° from z and φ = 0° from x", "field": "at θ = 52° from z and φ = 0° from x", "electrons_part_pm_per_V": 6.34, "ions_part_pm_per_V": 0.88, "clamped_permittivity_along_the_field": 10.8, "vibrations_that_give_most": [{"frequency_cm-1": 164, "part_pm_per_V": 0.4, "kinetic_energy": "66% on Se, 15% on Ag and 10% on Te"}, {"frequency_cm-1": 174, "part_pm_per_V": 0.26, "kinetic_energy": "80% on Se"}, {"frequency_cm-1": 145, "part_pm_per_V": 0.25, "kinetic_energy": "53% on Te, 23% on Se and 17% on Cd"}]}, "r_pm_per_V": {"r13": -4.1, "r51": -3.88, "r11": -2.44, "r23": 2.13, "r42": 1.79, "r53": -1.5, "r31": -1.35, "r33": -0.74, "r62": -0.63, "r21": -0.21}, "electrons_parts_pm_per_V": {"r13": -3.19, "r51": -3.16, "r11": -2.08, "r23": 0.85, "r42": 0.83, "r53": -1.7}, "ions_parts_pm_per_V": {"r13": -0.91, "r51": -0.72, "r11": -0.35, "r23": 1.28, "r42": 0.96, "r53": 0.2}, "refractive_indices_for_light_polarised": {"along b": 2.747, "at θ = 49° from z and φ = 180° from x": 2.765, "at θ = 41° from z and φ = 0° from x": 2.833}}, "ground_state": {"method": "r²SCAN+rVV10", "program": "dft", "energy_above_hull_meV_per_atom": 62, "magnetic_order": "none"}, "notes_on_the_results": {"notes": ["The electrons' response keeps r²SCAN's own gap, which is about 0.7 eV on its k-mesh, though a mesh can miss the band edges. The cell is clamped, as above its acoustic resonances, so the part that a piezoelectric strain adds is left out.", "The product n³r is largest for about the same light and field as r.", "The ratio of n³r to the clamped permittivity along the field is largest for about the same light and field as r."]}, "run_times": {"this_property": ["r²SCAN DFPT Raman tensors and χ⁽²⁾ with their ground state (8 atoms, 4×4×4 k-mesh, 294-point k-mesh for the density and further k-points of its own for the field's response): 19 min on 16 vCPUs (AMD EPYC).", "r²SCAN+rVV10 finite-difference Γ-point phonons with their ground state (8 atoms, 180 k-points): 3.7 min on 16 vCPUs (AMD EPYC).", "r²SCAN DFPT permittivity and Born charges with their ground state (8 atoms, 180 k-points, further k-points of its own for the field's response): 2.5 min on 16 vCPUs (AMD EPYC).", "Together these used 6.7 vCPU-hours."]}}